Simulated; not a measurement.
{"formula": "Ni5PtAl2", "space_group": "Pbam", "property": "orbital make-up of the electronic states", "method": {"name": "r²SCAN, with Löwdin's projections of the states", "program": "our DFT code", "known_error": "In our tests on 61 crystals, our DFT code and VASP agreed within 0.05 eV on a centre and 1 point on a share nine times in ten, but another choice of orbitals often changes a share by 10 to 60% of itself, and typically moves a centre by 0.1 eV, or by 0.3 for an early metal's d and 0.7 for a metal's p."}, "notes": ["Our DFT code projects the states on free atoms' orbitals, made orthogonal by Löwdin's method, and our own script averages over energy, so counts and shares are approximate.", "A shell's centre is the mean energy of the middle 80% of its filled states, over all its element's atoms, and its marks are the means around their 10% and 90% points. Its count includes its share of the bonds, so a formally empty shell has one too.", "Energies are from the Fermi level, and states are counted down to −12 eV, or −17 for Al 3p. A shell may have gaps between its marks, so its centre is a mean and needn't be a level. Weight in a distant band can pull a mark far out, and the centre too.", "Densities of states are of both spins, and are converged to about 5%, except beside narrow peaks and in dips. Those at the Fermi level are averaged over about 0.1 eV, so beside a steep edge they take in its tail.", "The rest of the states lies in shells that aren't named, such as most elements' outer s, or in no orbital, as between the atoms. Most metals' empty p shells aren't projected on, so their neighbours' counts and shares take in part of that weight.", "These states are calculated without spin–orbit coupling, which would split Pt 5d.", "The remaining notes are on the crystal's structure and ground state.", "r²SCAN can give a metal moments that are too large, or that the real one lacks, and can choose the wrong order."], "values": {"filled_shells": {"Ni 3d": {"electrons_per_atom": 8.8, "centre_eV": -1.97, "lower_mark_eV": -3.9, "upper_mark_eV": -0.7}, "Pt 5d": {"electrons_per_atom": 9.0, "centre_eV": -4.19, "lower_mark_eV": -6.0, "upper_mark_eV": -1.3}, "Al 3p": {"electrons_per_atom": 2.3, "centre_eV": -4.49, "lower_mark_eV": -7.6, "upper_mark_eV": -1.7}}, "states_at_the_fermi_level_per_eV_per_atom": 0.48, "mean_states_per_eV_per_atom_in_ranges_from_the_fermi_level": {"−1.5 to 0 eV": 1.69, "−0.3 to 0 eV": 0.49, "0 to 0.3 eV": 0.62, "0 to 1.5 eV": 0.4}, "shares_at_the_fermi_level_percent": {"Ni 3d": 72, "Al 3p": 7, "Pt 5d": 6, "the rest": 15}, "states_at_the_fermi_level_per_eV_per_atom_of_its_element": {"Ni 3d": 0.56, "Pt 5d": 0.24, "Al 3p": 0.13}}, "structure": {"cell": {"a": 5.123, "b": 10.228, "c": 3.562}, "sites": [["Ni", "2a", 0, 0, 0], ["Ni", "4g", 0.0073, 0.2469, 0], ["Ni", "4h", 0.2371, 0.8695, 0.5], ["Pt", "2c", 0, 0.5, 0], ["Al", "4h", 0.2477, 0.1277, 0.5]], "relaxed_in": "r²SCAN", "starting_structure": "a calculated one from the Alexandria database"}, "ground_state": {"method": "r²SCAN", "program": "our DFT code", "energy_above_hull_meV_per_atom": 8, "magnetic_order": "ferromagnetic"}, "notes_on_the_results": {"notes": ["Within 1.5 eV of the Fermi level the density of states, per eV and atom and averaged over about 0.1 eV, is highest (2.72) at −1.35 eV. It stays above half of that from −2.08 to −0.53 eV, which reaches beyond those 1.5 eV. Within 1.5 eV of the Fermi level it is lowest (0.25) at +0.65 eV."]}, "run_times": {"this_property": ["Our DFT code, r²SCAN single point with density of states (16 atoms, 280 k-points, 1,638-point k-mesh for the density of states, spin-polarised): 1.9 min on 16 vCPUs (AMD EPYC)."]}}